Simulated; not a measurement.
{"formula": "Ca3BiO6", "space_group": "R-3", "property": "magnetic moments under pressure", "method": {"name": "r²SCAN, from cells of slightly less and more volume with the shape and atoms relaxed, at 0 K", "program": "dft", "known_error": "In our tests of r²SCAN on three strongly magnetic metals, the net moment's fall with pressure was within 12% of the measured one in two of them, but three times too small in YFe₂, and in 29 crystals whose d ln m/d ln V was 1 or more, another meta-GGA found no magnetic order in half, and typically differed by a factor of two in the rest."}, "notes": ["The values leave out spin–orbit coupling.", "The remaining notes are on the crystal's structure and ground state.", "Without a U, r²SCAN can turn an insulating oxide or halide with moments into a metal.", "r²SCAN can give a metal moments that are too large, or that the real one lacks, and can choose the wrong order."], "structure": {"cell": {"a": 9.63, "c": 11.329}, "sites": [["Ca", "18f", 0.0385, 0.2675, 0.2084], ["Bi", "3a", 0, 0, 0], ["Bi", "3b", 0, 0, 0.5], ["O", "18f", 0.0268, 0.1816, 0.8844], ["O", "18f", 0.0286, 0.2007, 0.4046]], "relaxed_in": "r²SCAN", "starting_structure": "a calculated one from the Alexandria database"}, "values": {"log_moment_slope_with_log_volume": 0.11, "hydrostatic_bulk_modulus_GPa": 97.0}, "ground_state": {"method": "r²SCAN", "program": "dft", "energy_above_hull_meV_per_atom": 86, "magnetic_order": "ferromagnetic"}, "notes_on_the_results": {"notes": ["With 2% less and more volume (steps of 0.02 in ln V), and the shape and atoms relaxed, in the same magnetic order, the pressure changes by +2.03 and −1.85 GPa, which is a bulk modulus of 97.0 GPa. Each 1% of volume changes a by 0.31% and c by 0.38%.", "The integral of the spin density's size, which is 0.11 μB per atom, changes by −0.21% when squeezed and by +0.22% when stretched, so d ln m/d ln V is 0.11. The net moment doesn't change."]}, "run_times": {"this_property": ["r²SCAN relaxation in a fixed cell, 5 runs (20 atoms, 275 k-points, spin-polarised): from 23 s (1 step) to 53 s (4 steps) on 16 vCPUs (AMD EPYC), summing to 3.1 min."]}}